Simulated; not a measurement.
{"step": "Mo(CO)2* → Mo(CO)* + CO*", "covered_by": "C*, 13 in the cell, or 11.6 a nm²", "face": "Mo(110)", "about": "Part of a network of reactions for the thermal atomic layer deposition of Mo on itself. The slab was cut from the crystal at rev-vdW-DF2's lattice (a = 3.149 Å), and is 6.7 Å thick, with its lowest 50% of atoms held. In rev-vdW-DF2's tests of this slab with Cl, CO and an adatom, a finer k-mesh than the energies' moved an energy of adsorption by up to 0.03 eV (1.5%), a wider cell (where the site was the same) by 0.02 eV (0.8%), and more held layers by 0.02 eV (0.9%), where the percentages are of those energies' mean size. ", "method": "Plane-wave PAW DFT in our DFT code. rev-vdW-DF2 made the structures and vibrations, from starts that learned potentials proposed, and r²SCAN+rVV10, optB88-vdW and RPBE are single points on those structures. optB88-vdW is close kin to rev-vdW-DF2, so their agreement shows little. RPBE has no dispersion, so it binds large fragments too weakly, to the slab and to each other. A star marks what is adsorbed. Energies are electronic, with no zero-point energy unless they say so. PET-MAD ran with D3 dispersion. The slab is Mo64, with its lowest 32 atoms held, in a cell of 1.12 nm² by 22.5 Å, with a dipole correction. Its k-mesh is 2×2 shifted for structures and 3×3 for energies, which are extrapolated from a Gaussian smearing of 0.2 eV. Each energy had a search for lower electronic states. rev-vdW-DF2's also tested for a magnet, and the other methods have spin only where it found one. In a bond or a structure the slab's atoms are marked (s) and the layer's (l), and z is from the slab's highest atom under the layer alone. Atoms count as bonded within 1.22 times the sum of their covalent radii plus 0.1 Å, and hollows of different stacking aren't told apart. Wavenumbers are with the slab held still, so by the reduced mass the stretch of a bond to one of its atoms is too low, by up to about half where that atom is much the lighter. The layer is held still too, so the stretch of a heavy atom's bond to one of its light atoms can be several times too low. The layer's copies are spectators, and whatever the equation names is added to them. Every structure has that same count, which stay whole on the slab but are arranged anew, and its energy is taken against the layer alone, as its own search arranged it, which needn't be the lowest way. What is added can squeeze the spectators into the rest of a small cell, which can cost more than on a wide face at this coverage. Only a metal atom that is added, bare or in a complex, may bond to spectators, and not if one of its ligands is their like. Any other bond to one counts as another species, and so as another step. Whether such a layer would form, or last at a process's temperature, isn't tested here. Each reactant and product is at its lowest found, in a cell of its own with the whole layer.", "the_layer_alone_in_rev-vdW-DF2": {"copies_by_their_bonds": {"C to 5 Mo": 7, "C to 3 Mo": 3, "C to 4 Mo": 2, "C to 6 Mo": 1}, "copies_under_a_slab_atom": 6, "it_rebuilds_the_face": "It moves atoms of the slab by up to about 1.6 Å."}, "search": "The learned potential PET-MAD began 18 scans and 40 guesses with the bonds half made, tried tops in 64 further arrangements of the spectators, and refined the lowest. DFT tried 3 of its lowest paths, and a lower one may exist. Moves between sites, of the spectators too, are taken to be faster than the step.", "known_errors": ["Against 15 barriers of small molecules on Ru, Rh, Ir and NiAl, derived from measurements (three are those of functionals that match molecular beams, one of them RPBE), the mean absolute error was 0.41 eV (46% of the mean size) in rev-vdW-DF2, 0.50 (55%) in r²SCAN+rVV10, 0.35 (39%) in optB88-vdW and 0.16 (18%) in RPBE. On average rev-vdW-DF2 put the 7 from the gas 0.56 eV (77%) too low, the 5 splittings on the surface 0.29 eV (31%) too low and the 3 recombinations 0.28 eV (22%) too high. In rev-vdW-DF2, 29 differences between them of over 0.2 eV (0.87 on average) were 58% off, and 86% had the right sign. So rev-vdW-DF2 missed our pass mark (0.2 eV and 25%, with differences under 50% off and 85% right in sign). RPBE met it. Trends between faces are barely tested. No measured case had a halogen, a precursor or a large ligand, or was on Mo or a silicide.", "In all 26 whole reactions that were checked against tabulated enthalpies (of metal halides, carbonyls and RuO₄), all four methods put the way from the gaseous precursor to the film too far uphill, by a mean 1.6 to 1.9 eV a molecule (47% to 57% of the mean size). Their spread doesn't show this error, and how it's shared among the steps is unknown.", "That check is of clean faces. Among spectators only two values were checked, water's binding among O on Ru and CO's barrier to burning among O on Rh (with 0.44 of a layer, against the measured 0.5), and the mean absolute error was 0.18 eV (20% of the mean size) in rev-vdW-DF2, 0.33 (37%) in r²SCAN+rVV10, 0.18 (21%) in optB88-vdW and 0.27 (30%) in RPBE. These are too few for a pass.", "A lower arrangement may exist. A fragment that is no step's reactant has seldom had such a start.", "Of 161 random states and tops on covered faces, a search twice as long from another seed found one lower by over 0.1 eV for 29 (18%), by 1.12 eV at most, and only a higher one for 25. It found one for 1 of the 2 that had none.", "In 14 random cases with no spin in the narrower cells, VASP's r²SCAN+rVV10 gave the saddles' heights over their two ends within 0.008 eV of this program's on average (1.0% of their mean size), and 0.04 eV at worst."], "outcome": "The top is a saddle that was converged on DFT's forces, with a negative curvature along its mode. DFT relaxations from its two sides gave the structures before and after it. Those could stop at 0.05 eV/Å, so either may be a shelf and no true minimum.", "top_above_the_reactants_eV": {"covered": {"rev-vdW-DF2": 1.27, "r²SCAN+rVV10": 1.47, "optB88-vdW": 1.26, "RPBE": 1.3, "range": "0.21 eV, 16% of their mean size (0.21 eV without RPBE)"}, "clean": {"rev-vdW-DF2": 0.41, "r²SCAN+rVV10": 0.42, "optB88-vdW": 0.37, "RPBE": 0.39}}, "top_above_the_products_eV": {"covered": {"rev-vdW-DF2": 0.78, "r²SCAN+rVV10": 1.06, "optB88-vdW": 0.75, "RPBE": 1.01, "range": "0.31 eV, 34% of their mean size (0.31 eV without RPBE)"}, "clean": {"rev-vdW-DF2": -0.09, "r²SCAN+rVV10": -0.13, "optB88-vdW": -0.07, "RPBE": 0.0}}, "reaction_energy_eV": {"covered": {"rev-vdW-DF2": 0.49, "r²SCAN+rVV10": 0.41, "optB88-vdW": 0.51, "RPBE": 0.29, "range": "0.22 eV, 52% of their mean size (0.10 eV without RPBE)", "signs": "agree"}, "clean": {"rev-vdW-DF2": 0.5, "r²SCAN+rVV10": 0.55, "optB88-vdW": 0.44, "RPBE": 0.39}}, "rise_of_the_top_from_the_clean_face_eV": {"r²SCAN+rVV10": 0.3, "optB88-vdW": -0.06, "RPBE": 0.04, "signs": "differ"}, "rates": {"about": "By transition-state theory, at kT/h over the highest in free energy of the top and the two sides, with no tunnelling, diffusion or count of equivalent paths. Where two fragments meet, a constant is per site, and is to be multiplied by both coverages. The adsorbate's atoms vibrate harmonically on a rigid slab, with imaginary modes and those under 50 cm⁻¹ raised to that, which understates the entropy of what is loosely bound. They leave out the layer's own vibrations and the entropy of its arrangements.", "°C": [200, 300, 400], "forward": {"rev-vdW-DF2_zero_point_change_to_the_top_eV": -0.03, "rev-vdW-DF2_prefactor_over_the_top_at_300_°C_per_s": "6.4e+12", "log10_rate_constant_per_s": {"rev-vdW-DF2": [-0.5, 1.9, 3.5], "r²SCAN+rVV10": [-2.6, 0.1, 2.1], "optB88-vdW": [-0.3, 2.0, 3.6], "RPBE": [-0.8, 1.6, 3.3], "range": [2.3, 1.9, 1.5], "range_without_RPBE": [2.3, 1.9, 1.5]}}, "backward": {"rev-vdW-DF2_zero_point_change_to_the_top_eV": -0.03, "rev-vdW-DF2_prefactor_over_the_top_at_300_°C_per_s": "4.4e+11", "log10_rate_constant_per_s": {"rev-vdW-DF2": [3.6, 5.0, 6.0], "r²SCAN+rVV10": [0.7, 2.6, 3.9], "optB88-vdW": [3.9, 5.3, 6.2], "RPBE": [1.1, 3.0, 4.2], "range": [3.2, 2.7, 2.3], "range_without_RPBE": [3.2, 2.7, 2.3]}}}, "in_rev-vdW-DF2": {"apart": {"Mo(CO)2*": "Mo to 5 Mo; C to 1 Mo; C to 3 Mo; O to 1 Mo; Mo to a spectator's C", "Mo(CO)*": "Mo to 5 Mo; C to 1 Mo; O to 1 Mo; Mo to a spectator's C (×2)", "CO*": "C to 2 Mo"}, "along_the_path": {"before": {"eV_against_the_top_on_the_structures_mesh": -1.28, "parting_Mo1–C4_Å": 1.99, "bonded": "Mo to 5 Mo; C to 1 Mo; C to 3 Mo; O to 1 Mo; Mo to a spectator's C"}, "top": {"eV_against_the_top_on_the_structures_mesh": 0.0, "parting_Mo1–C4_Å": 2.59, "bonded": "Mo to 6 Mo; C to 1 Mo; C to 3 Mo; O to 1 Mo; Mo to a spectator's C (×2)"}, "after": {"eV_against_the_top_on_the_structures_mesh": -0.62, "parting_Mo1–C4_Å": 3.56, "bonded": "Mo to 4 Mo; C to 1 Mo; C to 3 Mo; O to 1 Mo; Mo to a spectator's C (×2)"}}, "at_the_top": {"bonds_to_the_slab_Å": {"Mo1–Mo(s)": [2.5, 2.77, 2.96, 3.25, 3.28, 3.4], "C2–Mo(s)": [1.95], "C4–Mo(s)": [2.17, 2.19, 2.27], "O5–Mo(s)": [2.09]}, "own_bonds_Å": {"Mo1–C2": 2.27, "Mo1–O3": 2.34, "C2–O3": 1.21, "Mo1–C4": 2.59, "C4–O5": 1.32}, "bader_charge_e": -0.84, "bader_charges_e": {"Mo1": 1.09, "C2": 0.39, "O3": -1.12, "C4": -0.15, "O5": -1.05}, "work_function_eV": {"the_layer_alone": 4.56, "with_it": 4.96}, "wavenumbers_cm-1": "28i 86 172 175 203 244 284 327 347 367 429 439 516 1140 1643", "to_the_nearest_spectators_Å": ["Mo1–C(l) 2.05", "Mo1–C(l) 2.15", "C2–C(l) 3.09"], "structure_Å": "Mo1 0.00 0.00 0.65; C2 1.41 1.77 0.68; O3 1.33 1.50 1.86; C4 2.07 -1.55 0.64; O5 2.75 -2.02 1.66; Mo(s) -2.62 -0.66 0.03; Mo(s) -1.85 1.79 -1.33; Mo(s) 1.03 -2.70 -0.91; Mo(s) -0.34 -0.47 -1.78; Mo(s) 1.15 1.97 -1.24; Mo(s) 2.89 -0.49 -1.07; Mo(s) 3.73 -2.99 0.09; C(l) -0.87 -1.73 -0.02; C(l) -1.89 1.02 0.66; C(l) 2.47 3.60 -1.57"}}, "notes": ["On the clean face, the saddle's mode hardly changes the reacting Mo–C distance, so it's mainly another motion, such as a turn, a slide or an approach to the slab.", "Where a top lies below the reactants or the products, the barrier is only the rise to the higher of those."], "doubts": ["Some of these results are doubtful; see the notes after them."], "notes_on_the_results": {"doubts": ["Mo(CO)2*, with the layer, moves an atom of the slab by about 1.75 Å, so it doesn't simply lie on the face as that was cut.", "Mo(CO)*, with the layer, moves an atom of the slab by about 1.88 Å, so it doesn't simply lie on the face as that was cut.", "CO*, with the layer, moves an atom of the slab by about 1.84 Å, so it doesn't simply lie on the face as that was cut.", "The top, with the layer, moves an atom of the slab by about 1.74 Å, so it doesn't simply lie on the face as that was cut.", "The top is taken against the reactant's rearranged layer too."]}, "run_times": ["a search for a fragment's layers with the learned potential PET-MAD (82 atoms): 2,179 s on 16 vCPUs (AMD EPYC).", "anneals by molecular dynamics, and relaxations with a learned potential, and not DFT (77 atoms): 88 s on one shared H100.", "relaxations with a learned potential, and not DFT (77 atoms): 2 s on one shared H100.", "rev-vdW-DF2 relaxation of a slab in our DFT code, 5 runs (77 atoms): 50 to 229 s each on 16 vCPUs (AMD EPYC, Intel Xeon).", "rev-vdW-DF2 single point on a slab in our DFT code, with a search for lower electronic states, 5 runs (77 to 82 atoms): 27 to 1,308 s each on 16 vCPUs (AMD EPYC, Intel Xeon).", "a search for a fragment's poses with the learned potential PET-MAD (69 atoms): 165 s on 16 vCPUs (AMD EPYC).", "a search for a step's saddles with the learned potential PET-MAD, 2 runs (69 to 82 atoms): 306 to 1,703 s each on 16 vCPUs (AMD EPYC, Intel Xeon).", "a search for a fragment's poses among spectators with the learned potential PET-MAD (82 atoms): 894 s on 16 vCPUs (AMD EPYC).", "rev-vdW-DF2 search for a saddle and its ends in our DFT code, with the learned potential PET-MAD choosing the steps (82 atoms): 4,570 s on 16 vCPUs (Intel Xeon).", "r²SCAN+rVV10 single point on a slab in our DFT code, with a search for lower electronic states, 3 runs (77 to 82 atoms): 110 to 140 s each on 16 vCPUs (AMD EPYC).", "optB88-vdW single point on a slab in our DFT code, with a search for lower electronic states, 3 runs (77 to 82 atoms): 41 to 63 s each on 16 vCPUs (AMD EPYC, Intel Xeon).", "RPBE single point on a slab in our DFT code, with a search for lower electronic states, 3 runs (77 to 82 atoms): 33 to 105 s each on 16 vCPUs (AMD EPYC, Intel Xeon).", "rev-vdW-DF2 force constants of an adsorbate by finite differences in our DFT code (82 atoms): 566 s on 16 vCPUs (AMD EPYC)."]}